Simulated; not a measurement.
{"formula": "Pu2O2S", "space_group": "P6_3/mmc", "property": "band gap", "method": {"name": "HSE06, without phonons or spin–orbit coupling", "program": "dft", "known_error": "We have no test on such magnets, and in our tests on four magnetic dioxides of actinides HSE06 missed the measured gap by 0.3 eV on average."}, "notes": ["The least direct gap is taken within one spin.", "HSE06's band edges were sought on its k-mesh, at points where the ground state's bands lie at or near their edges, and where its own levels pointed to a narrower gap. So a place that symmetry doesn't fix is usually taken from those bands, and is only rough.", "HSE06 with spin–orbit coupling isn't set up here for magnets.", "Spin–orbit coupling, which is left out, splits a partly filled f shell, and may change this gap markedly.", "Coordinates of k are in the reciprocal axes of the conventional cell.", "The remaining notes are on the crystal's structure and ground state.", "A partly filled 5f shell has several states in r²SCAN, and a calculation can end in one that is up to 0.1 eV per atom above the lowest, with another gap and another ranking of the magnetic orders.", "r²SCAN can give a metal moments that are too large, or that the real one lacks, and can choose the wrong order."], "caution": "Some of these results are doubtful; see the notes after them.", "structure": {"cell": {"a": 3.885, "c": 13.733}, "sites": [["Pu", "4f", "1/3", "2/3", 0.1092], ["O", "4f", "1/3", "2/3", 0.5639], ["S", "2b", 0, 0, 0.25]], "relaxed_in": "r²SCAN", "starting_structure": "a calculated one from the Alexandria database"}, "values": {"band_gap_eV": 1.79, "gap_type": "indirect", "valence_top_at": "near k = (0.14, 0, 0)", "conduction_bottom_at": "Γ", "least_direct_gap_eV": 1.82, "least_direct_gap_at": "Γ", "band_gap_with_spin_orbit_eV": null}, "ground_state": {"method": "r²SCAN", "program": "dft", "energy_above_hull_meV_per_atom": 24, "band_gap_eV": 0.0, "band_gap_with_spin_orbit_eV": 0.0, "magnetic_order": "ferrimagnetic"}, "notes_on_the_results": {"notes": ["At their nearest, the two edges' k-points lie 0.27 Å⁻¹ apart.", "Both edges belong to the majority spin.", "HSE06's state is the lower of two that were found with the d or f orbitals filled differently, by 89 meV per atom.", "The structure was relaxed as a metal's, since r²SCAN leaves it no gap.", "The remaining notes are on the crystal's structure and ground state.", "The crystal lies 24 meV per atom above another structure of this formula, a measured one (COD 2310990) in space group P-3m1.", "The ground state's moments on plutonium are the spins alone, without the orbital moments that spin–orbit coupling brings. The real moments on plutonium, and their order, may be quite different, or they may vanish.", "In its magnetic order, a distortion shifts atoms by up to 0.02 Å, which is averaged out in the structure that is given.", "r²SCAN puts the filled 5f levels of plutonium too high and the empty ones too low, which can close a gap, and then makes its magnetic order unreliable. Such salts are usually insulators, so the real crystal may well have a gap.", "Spin–orbit coupling takes the ground state's density of states at the Fermi level from 0.07 to 0.00 per eV per atom."]}, "run_times": {"this_property": ["HSE06 single point with band energies, 2 runs (10 atoms, 98 k-points, bands at 5 k-points, spin-polarised): 11 to 13 min each on 16 vCPUs (Intel Xeon).", "PBEsol+U single point, 6 runs (10 atoms, 36 k-points, spin-polarised): 32 s to 4.5 min each on 4 vCPUs (Intel Xeon), summing to 19 min.", "PBEsol+U search for the lowest filling of the orbitals (10 atoms, 36 k-points, spin-polarised, light settings): 5.0 min on 4 vCPUs (Intel Xeon).", "Together these used 8.0 vCPU-hours."]}}